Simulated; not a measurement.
{"formula": "Ba3Tb2P4S16", "space_group": "Pbcn", "property": "relaxed structure and ground state", "method": {"name": "rev-vdW-DF2", "program": "VASP 6.6.1", "in_general": "The crystal is relaxed with density functional theory in VASP, a plane-wave PAW code, using rev-vdW-DF2, a nonlocal van der Waals functional, with spin. DFT starts from a learned potential's guess (PET-MAD or PET-OMat) where that lies near the starting structure, and from the starting structure too where the guess goes far. A few collinear magnetic orders are tried wherever a moment survives, and the relaxation keeps the starting symmetry unless such an order lowers it. All this is at 0 K, for perfectly ordered crystals, without zero-point energy, spin–orbit coupling or a Hubbard U. VASP gives the energies, forces and stresses, and our own optimiser moves the atoms and the cell, with the stress corrected for the finite cutoff.", "caveats": ["Holding 4f in the core can leave false steps in formation energy against La and Lu, which keep it in the valence. We haven't measured them in rev-vdW-DF2. A frozen 4f shell overstates the lanthanides' contraction. In our r²SCAN tests against measured cells, insulators' volumes were typically 2% too large with Pr or Nd and 1 to 2% too small with Dy to Tm, against 0.5% too large with Y, La or Lu.", "Our PAW files hold the 4f electrons of Tb in the core, as those of a trivalent ion, so its 4f moments and levels are left out unless a method treats that shell by name."]}, "notes": ["Tb is calculated as trivalent, with its 4f electrons held in the core, so their moment and levels are left out.", "Holding 4f in the core can leave false steps in formation energy against La and Lu, which keep it in the valence. We haven't measured them in rev-vdW-DF2. A frozen 4f shell overstates the lanthanides' contraction. In our r²SCAN tests against measured cells, insulators' volumes were typically 2% too large with Pr or Nd and 1 to 2% too small with Dy to Tm, against 0.5% too large with Y, La or Lu."], "values": {"volume_Å3_per_atom": 24.62, "density_g_per_cm3": 3.69, "formation_energy_eV_per_atom": -1.254, "band_gap_eV": 2.23, "least_direct_gap_eV": 2.24, "magnetic_order_without_4f_moments": "none"}, "structure": {"cell": {"a": 19.058, "b": 10.246, "c": 12.61}, "sites": [["Ba", "4c", 0, 0.1186, 0.25], ["Ba", "8d", 0.228, 0.2142, 0.6131], ["Tb", "8d", 0.0739, 0.3711, 0.8878], ["P", "8d", 0.1035, 0.4953, 0.1399], ["P", "8d", 0.1309, 0.0578, 0.9532], ["S", "8d", 0.0154, 0.3865, 0.0997], ["S", "8d", 0.0306, 0.117, 0.9151], ["S", "8d", 0.0691, 0.3169, 0.6688], ["S", "8d", 0.1464, 0.0662, 0.1167], ["S", "8d", 0.1499, 0.1236, 0.3956], ["S", "8d", 0.1537, 0.4334, 0.2715], ["S", "8d", 0.1703, 0.4949, 0.5137], ["S", "8d", 0.1935, 0.2052, 0.8879]], "relaxed_in": "rev-vdW-DF2", "starting_structure": "a measured one from the Crystallography Open Database", "before_relaxation": {"space_group": "Pbcn", "cell": {"a": 19.113, "b": 10.261, "c": 12.616}, "sites": [["Ba", "4c", 0, 0.1196, 0.25], ["Ba", "8d", 0.2278, 0.2111, 0.6112], ["Tb", "8d", 0.0736, 0.3715, 0.887], ["P", "8d", 0.1027, 0.4954, 0.1397], ["P", "8d", 0.1312, 0.0609, 0.9514], ["S", "8d", 0.0163, 0.3868, 0.1001], ["S", "8d", 0.0316, 0.1175, 0.9142], ["S", "8d", 0.0695, 0.3189, 0.6675], ["S", "8d", 0.1469, 0.0689, 0.1127], ["S", "8d", 0.1503, 0.1181, 0.3945], ["S", "8d", 0.1528, 0.4327, 0.2698], ["S", "8d", 0.1684, 0.4938, 0.5139], ["S", "8d", 0.1929, 0.2058, 0.8854]]}}, "measured": ["The calculation began from the structure of COD 4000674 (Klawitter et al., Chemistry of Materials, 2005, doi:10.1021/cm051860n)."], "notes_on_the_results": {"notes": ["Relaxed Ba₃Tb₂P₄S₁₆: space group Pbcn, 100 atoms in the primitive cell, 24.62 Å³ per atom, 3.69 g/cm³", "Neighbours: Ba1 has 8 S at 3.24 to 3.40 Å [distorted BaS₈ cube]. Ba2 has 9 S at 3.22 to 3.53 Å. Tb has 8 S at 2.75 to 3.02 Å. P1 and P2 have 4 S at 2.02 to 2.09 Å. S1 and S3 have 1 P at 2.07 to 2.08 Å, 2 Tb at 2.82 to 3.02 Å and 1 Ba at 3.28 to 3.35 Å. S2 and S6 have 1 P at 2.02 to 2.06 Å, 1 Tb at 2.75 to 2.91 Å and 1 Ba at 3.24 to 3.37 Å. S4 has 1 P at 2.08 Å and 3 Ba (1 at 3.27, 1 at 3.29 and 1 at 3.30 Å). S5 has 1 P at 2.03 Å and 2 Ba at 3.25 and 3.40 Å. S7 and S8 have 1 P at 2.04 to 2.09 Å, 1 Tb at 2.79 to 2.84 Å and 2 Ba at 3.22 to 3.53 Å. The shortest Ba–P distance is 3.82 Å.", "Formation energy: −1.254 eV per atom, from bcc Ba (space group Im-3m), hcp Tb (space group P6_3/mmc), black P (space group Cmce; measured enthalpies usually start from red P or else from white P, which lies higher) and orthorhombic S₈ (space group Fddd).", "Magnetism: no moments survive from a start with parallel spins. Tb's 4f moment is left out, since its 4f electrons are held in the core.", "Band gap (rev-vdW-DF2): 2.23 eV, indirect, from Γ to a point near k = (0.01, 0.26, 0.25). At their nearest, the two edges' k-points lie 0.20 Å⁻¹ apart. The least direct gap is 2.24 eV, at a point near k = (0, 0, 0.17). Here k is in the reciprocal axes of the conventional cell."]}, "run_times": {"this_calculation": ["The learned potential PET-OMat, first guess at the structure, which DFT may not use (100 atoms): 12 s on 4 vCPUs (Intel Xeon).", "VASP, rev-vdW-DF2 single point, 2 runs (100 atoms): 20 min (4 k-points, spin-polarised, light settings) and 21 min (12 k-points) on 32 vCPUs (AMD EPYC).", "The learned potential PET-OMat, finite-difference Hessian to precondition DFT's relaxation (100 atoms): 21 s on 4 vCPUs (AMD EPYC).", "VASP, rev-vdW-DF2 relaxation (100 atoms, 4 k-points, 4 steps): 57 min on 32 vCPUs (AMD EPYC).", "VASP, rev-vdW-DF2 single point with band energies (100 atoms, 4 k-points, bands at 65 k-points): 1.8 h on 32 vCPUs (AMD EPYC).", "Together these used 109 vCPU-hours."]}}